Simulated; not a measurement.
{"formula": "Ag4Au5Zn", "space_group": "P4/mmm", "property": "electric field gradients and quadrupole couplings", "method": {"name": "r²SCAN", "program": "dft", "known_error": "These runs use's own PAW data, which differ from the ground state's."}, "notes": ["The gradients are for atoms at rest. Vzz is the tensor's principal value of largest size. A coupling is the size of eQVzz/h, for the isotope's tabulated quadrupole moment Q (Stone, IAEA, INDC(NDS)-0833, 2021). A site's number counts its element's sites in the structure's order.", "Spin–orbit coupling is left out, which can move the gradients at and beside Au. In our tests it moved some heavy elements' by next to nothing, and Bi's in Bi₂Se₃ by over half."], "caution": "Some of these results are doubtful; see the notes after them.", "structure": {"cell": {"a": 2.91, "c": 20.096}, "sites": [["Ag", "2g", 0, 0, 0.1023], ["Ag", "2g", 0, 0, 0.3069], ["Au", "1c", 0.5, 0.5, 0], ["Au", "2h", 0.5, 0.5, 0.2046], ["Au", "2h", 0.5, 0.5, 0.4115], ["Zn", "1b", 0, 0, 0.5]], "relaxed_in": "r²SCAN", "starting_structure": "a calculated one from the Alexandria database"}, "values": {"sites": {"Ag1": {"Vzz_1e21_V_per_m2": -2.16, "asymmetry": 0.0}, "Ag2": {"Vzz_1e21_V_per_m2": -1.8, "asymmetry": 0.0}, "Au1": {"Vzz_1e21_V_per_m2": 5.06, "asymmetry": 0.0, "Vzz_axis": "along c", "isotope": "197Au", "quadrupole_coupling_size_MHz": 66.9, "highest_NQR_line_MHz": 33.5}, "Au2": {"Vzz_1e21_V_per_m2": 4.97, "asymmetry": 0.0, "Vzz_axis": "along c", "isotope": "197Au", "quadrupole_coupling_size_MHz": 65.7, "highest_NQR_line_MHz": 32.8}, "Au3": {"Vzz_1e21_V_per_m2": 6.61, "asymmetry": 0.0, "Vzz_axis": "along c", "isotope": "197Au", "quadrupole_coupling_size_MHz": 87.4, "highest_NQR_line_MHz": 43.7}, "Zn": {"Vzz_1e21_V_per_m2": -1.5, "asymmetry": 0.0, "isotope": "67Zn", "quadrupole_coupling_size_MHz": 4.44, "highest_NQR_line_MHz": 1.33}}}, "ground_state": {"method": "r²SCAN", "program": "dft", "energy_above_hull_meV_per_atom": 1, "magnetic_order": "none"}, "notes_on_the_results": {"notes": ["At Au1, a coarser mesh of k-points changes the gradient by 18%.", "At Au2, a coarser mesh of k-points changes the gradient by 11%.", "By Löwdin's projections in the DFT code, Au1's d orbitals hold 9.79 electrons, and dxy + dx²−y² − (dxz + dyz)/2 − dz² is −0.01, with z along the axis of Vzz; Au2's d orbitals hold 9.79 electrons, and dxy + dx²−y² − (dxz + dyz)/2 − dz² is −0.01, with z along the axis of Vzz; Au3's d orbitals hold 9.78 electrons, and dxy + dx²−y² − (dxz + dyz)/2 − dz² is −0.01, with z along the axis of Vzz. These counts move charge from anions to cations, so they compare only between sites with like neighbours, and to about 0.03 electron. A positive imbalance makes Vzz more positive, but uneven p orbitals, which aren't counted, often outweigh it.", "The gradient at Au1, Au2 and Au3 is less sure than the known error says. Those of linear gold(I) were 11 to 38% too small, and those of square-planar gold(III) up to 1.9 mm/s off, most of all where the measured one is near zero.", "At Ag1, Ag2 and Zn, a coarser mesh of k-points may change the gradient by up to a quarter, or by 0.04 × 10²¹ V/m² where it is small."]}, "run_times": {"this_property": ["r²SCAN single point with electric field gradients (10 atoms, 2,352 k-points): 2.5 min on 4 vCPUs (Intel Xeon).", "r²SCAN single point with electric field gradients on a coarser k-mesh as a check (10 atoms, 1,156 k-points): 32 s on 4 vCPUs (Intel Xeon).", "r²SCAN single point (10 atoms, 576 k-points): 36 s on 4 vCPUs (AMD EPYC).", "Together these used 15 vCPU-minutes."]}}